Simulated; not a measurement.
{"formula": "Pd4BiSb", "space_group": "C2/m", "property": "Bader charges", "method": {"name": "r²SCAN, with Bader's analysis of the density", "program": "our DFT code", "known_error": "In our tests on over 100 crystals, our DFT code's and VASP's mean charges of an element differed by 0.01 e in the median, and by about 0.3 e at most, in perchlorates, where our DFT code's match a calculation with all the electrons."}, "notes": ["A Bader charge is not an oxidation state: in a salt it's usually smaller, and in an alloy it also counts how the atoms share the space.", "Our own script averages the atoms' charges, and gives any maximum of the density on a bond between two like atoms of a non-metal or metalloid to those atoms.", "Electrons between the atoms, as in an electride, count as an atom's unless the density has a maximum there.", "The values leave out spin–orbit coupling."], "values": {"mean_charges_e": {"Pd": -0.26, "Bi": 0.54, "Sb": 0.5}, "mean_basin_volumes_Å3": {"Pd": 17.2, "Bi": 20.5, "Sb": 18.4}}, "structure": {"cell": {"a": 9.127, "b": 3.622, "c": 7.021, "beta": 111.92}, "sites": [["Pd", "4i", 0.3267, 0, 0.1795], ["Pd", "4i", 0.3383, 0, 0.651], ["Bi", "2a", 0, 0, 0], ["Sb", "2c", 0, 0, 0.5]], "relaxed_in": "r²SCAN", "starting_structure": "a calculated one from the Alexandria database"}, "ground_state": {"method": "r²SCAN", "program": "our DFT code", "energy_above_hull_meV_per_atom": 81, "magnetic_order": "none"}, "run_times": {"this_property": ["Our DFT code, r²SCAN single point with Bader charges (6 atoms, 945 k-points): 23 s on 4 vCPUs (AMD EPYC)."]}}